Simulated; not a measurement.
{"material": "amorphous SiO₂/largely crystalline HfO₂ with an oxide layer of 50% Al and 50% Ca", "family": "dipole layers between amorphous silica and largely crystalline hafnia", "design": {"dopant": "Ca", "codopant": "Al", "share": 50}, "added_cations_1e14_per_cm2": {"Al": 3.63, "Ca": 3.63}, "method": "Learned potentials made this structure. NEP89 quenched the two films, and PET-MAD relaxed them, and then, with every mass set to 25 u, melted the middle of the stack at 5000 K, held it at 3200 K for 4.5 ps, cooled it to 1400 K in 9 ps and then to 100 K, and relaxed it. r²SCAN at 500 eV (PAW, Γ point, dipole correction) then relaxed it for up to 12 steps, towards 0.12 eV/Å. Atoms tagged 0 stayed where the potentials put them, and those tagged 2 moved as one body. The undoped stacks' and crystalline oxides' values were calculated beforehand in the DFT code, with the same PAW files. A threshold shift is the vacuum step of a blank, which is the same stack with a layer of HfO₂, less this stack's.", "check_against_measurements": "This method missed its check: for six elements, differences between mean shifts were 0.32 V off, where 0.25 was allowed and predicting no change gives 0.44. That supports a large change's direction, and not its size. The other quantities are unchecked. Measured with Al alone, in other stacks: +40 mV for each 10¹⁴/cm² (Suarez-Segovia et al., IEEE Electron Device Letters), and +0.12 V for 0.56 nm of its oxide (Zheng et al., IEEE Transactions on Electron Devices, 2022). No measured shift was compared for Ca.", "limits": "There is no silicon channel, gate metal or fixed charge, and the layer was put at the interface by hand. The potentials have no explicit long-range electrostatics. PET-MAD's energies favour large dipoles more than r²SCAN's do, so it probably exaggerates differences between layers. The slab's free faces can set its gap. The melt's height is fixed by an assumed volume for each oxide, which the added thickness mostly repeats.", "note": "This is one small glass. Its step scatters from glass to glass by 0.6 to 1.2 V, depending on the layer, so only the mean of many is a prediction. A state's shares are as the DFT code divides it among the atoms, and another division would give other shares.", "zero_of_the_shifts": "The blank only adds HfO₂ to HfO₂, which should shift nothing, yet its vacuum step lies 0.26 ± 0.05 V from that of the stack with no layer, for an unknown cause. So the zero of these shifts is unsure by about that much, and those from the blank were mostly more negative than the measured ones.", "threshold_shift_of_all_cells_V": {"mean": -0.407, "standard_error": 0.08, "cells": 128, "mean_from_the_stack_with_no_layer": -0.143}, "r2SCAN": {"vacuum_step_hafnia_less_silica_eV": -0.077, "slab_gap_eV": 3.937, "highest_filled_state_shares": {"O": 0.94, "Si": 0.0, "Hf": 0.05, "Al": 0.0, "Ca": 0.01}, "lowest_empty_state_shares": {"O": 0.39, "Si": 0.0, "Hf": 0.58, "Al": 0.0, "Ca": 0.02}, "threshold_shift_V": -1.261, "largest_force_left_eV_per_angstrom": 0.09, "dopants": {"Al": {"effective_coordination_number": 3.92, "oxygen_bond_angstrom": 1.765, "share_of_its_oxygens_on_Si": 0.47, "share_of_its_oxygens_on_Hf": 0.6}, "Ca": {"effective_coordination_number": 4.56, "oxygen_bond_angstrom": 2.324, "share_of_its_oxygens_on_Si": 0.62, "share_of_its_oxygens_on_Hf": 0.5}}, "Si_O_Si_bridges": 40, "oxygens_on_one_Si": 16, "O_O_bonds": 0}, "structure_from_the_learned_potentials": {"cell_angstrom": [10.5, 10.5, 29.0], "elements": "O Si O O O O Si O O O Si O O O Si O O Si O Si O Si O O O Si O Si Si O Si Si O O O O Si O O O O O Si O O O O O Si Si Si Si O O O O O O O O Si O O Si Si Si O O Si O Si O Hf O O O Hf Hf Hf O O O Hf Hf O O O Hf Hf O O Hf O O O O Hf O O Hf Hf Hf O O O O O O Hf O Hf O O O O O Hf O Hf Hf O Hf O Hf O O O O O O Hf O Hf O O O O O Hf Hf O O O O O O O Al Al Al Al O Ca O O O Ca Ca O O Ca O", "tags": "101011110110010110111010100010111101110000100001001010100100000101101100222222211122122112121111122112221122211121212121212121212211221212111211111111111111111111", "positions_angstrom": [[4.294, 4.542, 15.207], [9.276, 6.598, 8.977], [1.505, 10.345, 10.682], [2.996, 5.014, 5.26], [8.428, 2.861, 10.699], [7.87, 8.379, 11.781], [0.54, 1.732, 13.794], [10.16, 9.493, 12.189], [1.563, 6.036, 6.991], [0.157, 4.167, 11.337], [1.23, 9.822, 12.237], [9.256, 2.443, 7.544], [2.486, 1.594, 8.984], [4.74, 5.074, 12.641], [8.118, 1.306, 7.433], [8.016, 0.342, 11.253], [4.749, 7.449, 11.466], [5.619, 5.34, 8.531], [3.868, 0.592, 11.282], [2.863, 0.43, 10.035], [9.925, 1.816, 12.606], [3.418, 9.474, 7.514], [4.197, 2.582, 13.062], [8.483, 7.932, 8.458], [5.998, 2.033, 11.077], [4.455, 5.193, 5.963], [5.246, 6.572, 5.6], [1.819, 4.564, 6.327], [7.559, 9.744, 15.318], [4.248, 5.209, 7.621], [4.939, 1.438, 12.172], [1.409, 4.122, 10.199], [1.41, 3.104, 13.718], [9.054, 4.162, 13.123], [0.328, 7.123, 8.923], [6.996, 6.055, 12.197], [8.572, 9.739, 12.292], [2.086, 5.539, 10.146], [0.644, 3.569, 8.832], [4.739, 2.2, 7.677], [10.146, 8.079, 6.549], [4.772, 8.794, 6.938], [8.364, 6.849, 11.883], [6.522, 4.073, 8.012], [7.016, 1.912, 6.399], [3.622, 9.763, 9.117], [6.17, 6.789, 8.059], [7.14, 6.162, 15.337], [5.922, 2.996, 6.921], [5.887, 7.631, 6.685], [7.422, 1.597, 10.442], [8.675, 8.676, 7.033], [5.576, 0.505, 13.291], [8.685, 10.321, 7.082], [2.407, 3.132, 11.021], [0.257, 4.085, 6.224], [2.465, 3.141, 6.848], [9.656, 6.744, 12.847], [2.119, 8.528, 7.367], [7.323, 1.287, 8.848], [10.026, 3.853, 7.678], [3.101, 0.407, 6.781], [5.366, 3.873, 5.661], [3.967, 5.572, 13.997], [0.922, 7.451, 7.43], [9.431, 3.211, 11.899], [8.804, 6.247, 10.442], [9.201, 5.213, 8.078], [5.505, 6.047, 11.561], [5.466, 5.287, 10.116], [3.167, 1.871, 7.529], [7.318, 8.254, 6.195], [9.588, 2.326, 22.21], [8.233, 9.33, 23.671], [2.983, 5.826, 23.681], [8.233, 5.826, 23.672], [9.601, 5.825, 22.204], [6.932, 4.074, 23.31], [9.601, 9.327, 22.202], [6.664, 5.549, 19.486], [2.256, 8.627, 12.475], [7.195, 8.306, 18.801], [1.686, 7.576, 23.311], [6.938, 7.577, 23.302], [9.533, 5.522, 20.116], [8.175, 0.59, 21.721], [5.783, 2.328, 23.739], [8.865, 1.959, 16.455], [5.578, 7.183, 19.18], [2.925, 4.068, 21.73], [4.388, 8.882, 19.986], [1.678, 0.578, 23.318], [9.106, 6.442, 17.622], [1.866, 9.65, 19.914], [3.985, 1.102, 17.306], [1.49, 0.303, 17.768], [2.323, 7.591, 19.67], [0.531, 2.326, 23.74], [5.454, 4.074, 21.926], [5.27, 2.182, 18.471], [8.076, 4.214, 19.588], [4.349, 5.826, 22.208], [0.205, 4.074, 21.928], [5.793, 5.831, 23.73], [9.15, 0.64, 18.062], [8.924, 3.678, 17.711], [2.937, 7.578, 21.726], [5.453, 0.58, 21.926], [4.336, 2.328, 22.217], [9.459, 2.121, 20.141], [3.331, 10.043, 18.494], [6.953, 2.557, 19.654], [5.794, 9.325, 23.732], [7.32, 0.78, 15.871], [5.464, 7.578, 21.914], [5.988, 3.471, 17.079], [6.932, 0.579, 23.309], [8.003, 3.299, 15.318], [4.348, 9.328, 22.21], [0.478, 0.683, 19.449], [2.974, 2.329, 23.699], [9.017, 8.544, 18.154], [8.176, 4.067, 21.722], [8.549, 5.101, 16.11], [0.542, 5.83, 23.735], [8.659, 9.034, 16.272], [2.982, 9.329, 23.682], [6.076, 0.383, 18.809], [0.205, 0.581, 21.927], [2.924, 0.59, 21.731], [2.683, 3.998, 19.641], [3.148, 8.187, 17.938], [1.68, 4.073, 23.317], [8.225, 2.328, 23.69], [10.364, 5.271, 15.339], [0.215, 7.577, 21.918], [3.961, 6.032, 20.004], [8.188, 7.578, 21.717], [7.838, 0.717, 19.689], [0.232, 5.222, 13.466], [6.174, 8.882, 15.289], [0.541, 9.324, 23.733], [0.361, 7.816, 18.819], [9.413, 9.708, 19.993], [8.206, 9.968, 13.84], [2.443, 5.286, 13.402], [4.423, 7.035, 14.495], [10.421, 6.13, 18.771], [5.811, 7.206, 15.649], [4.791, 4.747, 16.899], [2.806, 3.542, 12.649], [4.152, 2.538, 20.068], [5.927, 2.431, 14.868], [1.453, 2.534, 19.17], [1.558, 5.631, 19.12], [5.232, 6.471, 17.218], [4.511, 8.967, 13.158], [2.086, 2.228, 16.87], [3.537, 3.925, 17.822], [0.03, 1.681, 15.349], [2.675, 7.547, 10.498], [1.469, 0.46, 13.409]]}, "structure_after_r2SCAN": {"cell_angstrom": [10.5, 10.5, 29.0], "elements": "O Si O O O O Si O O O Si O O O Si O O Si O Si O Si O O O Si O Si Si O Si Si O O O O Si O O O O O Si O O O O O Si Si Si Si O O O O O O O O Si O O Si Si Si O O Si O Si O Hf O O O Hf Hf Hf O O O Hf Hf O O O Hf Hf O O Hf O O O O Hf O O Hf Hf Hf O O O O O O Hf O Hf O O O O O Hf O Hf Hf O Hf O Hf O O O O O O Hf O Hf O O O O O Hf Hf O O O O O O O Al Al Al Al O Ca O O O Ca Ca O O Ca O", "tags": "101011110110010110111010100010111101110000100001001010100100000101101100222222211122122112121111122112221122211121212121212121212211221212111211111111111111111111", "positions_angstrom": [[4.013, 4.429, 15.141], [9.276, 6.598, 8.977], [1.397, 10.284, 10.594], [2.996, 5.014, 5.26], [8.261, 2.882, 10.713], [7.746, 8.326, 11.666], [0.348, 1.627, 13.75], [10.005, 9.468, 12.099], [1.563, 6.036, 6.991], [0.029, 4.176, 11.329], [1.08, 9.758, 12.149], [9.256, 2.443, 7.544], [2.486, 1.594, 8.984], [4.626, 5.066, 12.636], [8.118, 1.306, 7.433], [7.874, 0.325, 11.241], [4.674, 7.43, 11.489], [5.619, 5.34, 8.531], [3.712, 0.52, 11.309], [2.778, 0.39, 10.015], [9.809, 1.795, 12.515], [3.418, 9.474, 7.514], [4.064, 2.528, 13.019], [8.483, 7.932, 8.458], [5.84, 1.96, 11.013], [4.455, 5.193, 5.963], [5.246, 6.572, 5.6], [1.819, 4.564, 6.327], [7.276, 9.59, 15.21], [4.248, 5.209, 7.621], [4.811, 1.378, 12.142], [1.322, 4.083, 10.243], [1.26, 2.974, 13.82], [8.93, 4.13, 13.13], [0.328, 7.123, 8.923], [6.925, 5.988, 12.167], [8.413, 9.678, 12.23], [2.059, 5.465, 10.172], [0.644, 3.569, 8.832], [4.739, 2.2, 7.677], [10.146, 8.079, 6.549], [4.772, 8.794, 6.938], [8.267, 6.815, 11.852], [6.522, 4.073, 8.012], [7.016, 1.912, 6.399], [3.622, 9.763, 9.117], [6.17, 6.789, 8.059], [6.763, 5.979, 15.3], [5.922, 2.996, 6.921], [5.887, 7.631, 6.685], [7.306, 1.588, 10.44], [8.675, 8.676, 7.033], [5.429, 0.435, 13.258], [8.685, 10.321, 7.082], [2.211, 3.016, 11.074], [0.257, 4.085, 6.224], [2.465, 3.141, 6.848], [9.515, 6.735, 12.872], [2.119, 8.528, 7.367], [7.323, 1.287, 8.848], [10.026, 3.853, 7.678], [3.101, 0.407, 6.781], [5.366, 3.873, 5.661], [3.759, 5.489, 13.949], [0.922, 7.451, 7.43], [9.304, 3.213, 11.88], [8.787, 6.23, 10.428], [9.201, 5.213, 8.078], [5.418, 6.018, 11.575], [5.406, 5.29, 10.105], [3.167, 1.871, 7.529], [7.318, 8.254, 6.195], [9.049, 2.074, 22.064], [7.694, 9.078, 23.525], [2.443, 5.574, 23.535], [7.694, 5.574, 23.526], [9.062, 5.573, 22.058], [6.392, 3.821, 23.164], [9.062, 9.075, 22.056], [6.252, 5.279, 19.391], [2.089, 8.552, 12.397], [6.756, 8.125, 18.66], [1.147, 7.324, 23.165], [6.399, 7.324, 23.156], [9.071, 5.263, 19.973], [7.635, 0.338, 21.574], [5.244, 2.076, 23.593], [8.536, 1.767, 16.345], [5.216, 6.94, 19.185], [2.386, 3.816, 21.584], [3.873, 8.603, 19.826], [1.139, 0.326, 23.172], [8.657, 6.225, 17.51], [1.41, 9.448, 19.732], [3.557, 0.937, 17.093], [1.053, 0.183, 17.641], [1.889, 7.398, 19.472], [-0.008, 2.074, 23.594], [4.914, 3.822, 21.78], [4.786, 2.001, 18.337], [7.657, 3.91, 19.448], [3.81, 5.574, 22.062], [-0.334, 3.822, 21.782], [5.254, 5.579, 23.584], [8.691, 0.428, 17.937], [8.556, 3.469, 17.56], [2.398, 7.326, 21.58], [4.913, 0.328, 21.78], [3.797, 2.076, 22.071], [8.938, 1.898, 19.997], [2.909, 9.869, 18.348], [6.471, 2.288, 19.496], [5.255, 9.073, 23.586], [6.981, 0.597, 15.79], [4.924, 7.326, 21.768], [5.633, 3.326, 17.023], [6.392, 0.327, 23.163], [7.676, 3.094, 15.175], [3.809, 9.076, 22.064], [0.021, 0.491, 19.309], [2.435, 2.077, 23.553], [8.602, 8.323, 18.047], [7.636, 3.815, 21.576], [8.211, 4.903, 15.976], [0.002, 5.578, 23.589], [8.337, 8.828, 16.154], [2.443, 9.077, 23.536], [5.496, 0.148, 18.704], [-0.334, 0.328, 21.781], [2.384, 0.338, 21.585], [2.225, 3.806, 19.505], [2.618, 8.076, 17.706], [1.141, 3.821, 23.171], [7.686, 2.076, 23.544], [10.095, 5.169, 15.342], [-0.324, 7.325, 21.771], [3.508, 5.79, 19.86], [7.649, 7.326, 21.571], [7.318, 0.442, 19.538], [0.07, 5.205, 13.507], [5.897, 8.722, 15.141], [0.002, 9.072, 23.587], [-0.097, 7.587, 18.732], [8.941, 9.48, 19.849], [8.01, 9.853, 13.773], [2.255, 5.17, 13.318], [4.101, 6.959, 14.489], [9.969, 5.899, 18.656], [5.489, 7.079, 15.646], [4.436, 4.606, 16.852], [2.598, 3.4, 12.704], [3.634, 2.272, 19.919], [5.579, 2.282, 14.889], [0.952, 2.383, 19.032], [1.118, 5.42, 18.925], [4.848, 6.336, 17.186], [4.322, 8.917, 13.205], [1.681, 2.089, 16.735], [3.167, 3.73, 17.712], [-0.28, 1.506, 15.247], [2.635, 7.475, 10.488], [1.309, 0.386, 13.332]]}, "run_times": ["melt and quench of 2 cells with the learned potential PET-MAD, 64 runs (162 atoms): 1,917 to 4,628 s each on 4 vCPUs (AMD EPYC, Intel Xeon).", "r²SCAN relaxation, 128 runs (162 atoms): 103 to 1,247 s each on 16 vCPUs (AMD EPYC, Intel Xeon).", "HSE06 single point, 4 runs (162 atoms): 404 to 486 s each on 16 vCPUs (AMD EPYC)."]}